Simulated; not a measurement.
{"material": "amorphous Ti₆₂Mg₃₈ oxide", "nominal_atomic_percent": {"Mg": 14.5, "O": 61.83, "Ti": 23.66}, "how_its_cells_were_made": "The learned potential PET-MAD-S 1.6 cooled 6 melts of about 101 atoms (starting temperature 2800 to 3300 K) at 61 to 73 K/ps, with its pressure corrected to DFT's, to 45% of their starting temperature, and then to 300 K in a few ps. VASP, in r²SCAN+rVV10 without spin, then relaxed each glass's atoms and volume at 0 K. Springs kept the hot anions from pairing. So fast a quench leaves more disorder than a real glass has, and the composition may really crystallise or unmix.", "cell": "Number 3 of 6. One cell's values scatter about the glass's.", "atoms_in_the_cell": {"Mg": 15, "O": 63, "Ti": 24}, "structure": {"method": "A learned potential's quench, last relaxed in r²SCAN+rVV10 by our DFT code.", "cubic_cell_side_angstrom": 10.333, "positions_angstrom": {"Mg": [[7.74, 10.17, 9.79], [9.61, 9.07, 4.3], [4.57, 1.12, 4.06], [4.37, 4.37, 5.16], [9.61, 4.56, 7.98], [1.66, 6.23, 5.05], [4.87, 3.42, 1.53], [7.27, 4.94, 3.13], [7.7, 2.03, 3.08], [2.14, 8.68, 3.17], [0.36, 1.04, 9.16], [3.09, 6.52, 7.73], [9.81, 6.51, 2.91], [4.23, 6.18, 0.27], [3.27, 9.67, 8.82]], "O": [[2.69, 2.58, 5.69], [1.55, 1.8, 0.1], [4.71, 8.1, 9.96], [5.77, 6.41, 1.68], [4.98, 5.92, 8.41], [6.18, 4.7, 6.4], [10.3, 10.17, 5.89], [6.66, 3.43, 2.09], [3.99, 8.29, 7.54], [0.55, 7.22, 1.15], [9.01, 0.66, 8.27], [0.82, 1.94, 7.4], [6.81, 1.59, 10.15], [8.39, 5.71, 1.64], [3.8, 10.25, 2.64], [2.41, 10.19, 4.66], [5.01, 10.0, 5.61], [0.46, 4.69, 6.33], [7.01, 6.71, 9.55], [10.02, 6.28, 9.01], [3.37, 4.5, 1.02], [3.6, 2.57, 2.81], [0.64, 7.68, 3.99], [5.81, 4.03, 10.06], [5.79, 5.72, 4.25], [7.69, 9.02, 4.87], [6.97, 9.05, 8.2], [3.21, 5.18, 3.63], [9.3, 8.22, 7.16], [8.0, 5.86, 7.42], [3.31, 10.0, 0.38], [8.73, 3.2, 6.76], [5.34, 2.64, 5.03], [6.52, 9.22, 1.11], [8.79, 8.31, 10.19], [8.2, 4.09, 9.32], [0.02, 2.2, 4.99], [9.01, 0.38, 3.17], [7.93, 3.4, 4.44], [3.46, 7.57, 1.93], [1.16, 4.15, 8.85], [2.5, 6.42, 9.58], [0.57, 4.69, 3.66], [8.43, 8.11, 2.51], [4.8, 0.52, 8.44], [6.34, 0.72, 3.21], [8.53, 5.88, 4.57], [2.99, 5.1, 6.42], [3.41, 3.14, 8.44], [1.11, 9.89, 1.87], [6.21, 2.88, 7.84], [2.29, 10.17, 7.08], [7.44, 1.0, 6.13], [6.19, 7.61, 6.39], [5.53, 8.42, 3.3], [8.98, 2.53, 1.53], [1.32, 2.08, 2.6], [3.99, 2.09, 0.37], [1.0, 9.28, 9.14], [3.4, 7.65, 4.65], [1.05, 4.38, 1.06], [1.66, 7.6, 6.67], [9.57, 0.26, 0.4]], "Ti": [[8.6, 7.33, 8.56], [9.25, 1.41, 6.7], [2.08, 3.65, 7.14], [0.21, 8.94, 0.47], [7.46, 7.14, 1.1], [10.13, 1.15, 1.97], [7.55, 3.17, 0.43], [7.06, 9.43, 3.0], [5.6, 7.71, 8.45], [2.81, 1.1, 1.61], [5.14, 2.02, 9.13], [6.69, 9.51, 6.27], [1.56, 1.15, 5.71], [2.14, 3.98, 2.64], [7.12, 6.17, 5.73], [0.65, 8.93, 7.23], [9.75, 3.94, 4.98], [0.97, 5.86, 10.28], [4.56, 9.02, 1.34], [2.43, 3.36, 10.05], [3.43, 9.06, 5.87], [4.59, 6.83, 3.32], [6.53, 4.71, 8.45], [6.8, 2.84, 5.99]]}}, "density": {"method": "The volume that VASP's r²SCAN+rVV10 gave after the learned potential's quench.", "known_error": "It was 4% from the measured density (root mean square) in 45 oxide glasses and dense films.", "g_per_cm3": 3.79}, "thermal_conductivity": {"method": "Calculated by the harmonic theory of Allen and Feldman, in r²SCAN+rVV10 without spin, by our plane-wave PAW DFT code. That relaxed the cell's atoms again at its volume, to 0.003 eV/Å, and found its force constants by perturbation theory, at 500 eV and Γ. They were interpolated to 4×4×4 wavevectors, with the long-ranged forces of the Born charges. A mode's diffusivity sums its couplings to the others by the heat flux, and we gave that sum's delta function a Gaussian's standard deviation of 1.2 meV, which is four spacings of the lower half of the modes. The modes have Bose–Einstein statistics, and the structure is frozen at every temperature. Anharmonicity, the long free paths of sound waves, any electrons' heat and a film's interfaces are left out.", "known_error": "It usually reads low, and it failed its check on films. For about 55 bulk oxide glasses at room temperature, it gave a median 0.8 of the measured value, and 0.65 to 1.1 for eight in ten. About a quarter of those were measured as diffusivities, which we multiplied by our own heat capacities. For 19 oxide and nitride films the median was 0.8 too, but that range was 0.5 to 1.6, and it predicted the changes between one laboratory's films no better than assuming none. In–Zn and In–Ga–Zn oxides read 0.45 to 0.75, and no oxide of Hf or Zr could be checked. Other temperatures are nearly unchecked, and the cold values can be much lower still, as Si₃N₄'s was at 100 K.", "cautions": ["Some of these results are doubtful; see the notes after them."], "at_300_k_w_per_m_k": 1.32, "along_x_y_and_z_at_300_k_w_per_m_k": [1.38, 1.25, 1.34], "by_temperature_w_per_m_k": {"100 K": 0.576, "150 K": 0.864, "200 K": 1.07, "250 K": 1.22, "300 K": 1.32, "400 K": 1.45, "500 K": 1.52, "600 K": 1.57}, "notes_on_the_results": {"cautions": ["In this cell, halving or doubling the Gaussian changes the value at 100 K by 10%."]}}, "dielectric_response": {"method": "Perturbation theory in r²SCAN+rVV10 by our DFT code, on a shifted 2×2×2 mesh, with the ions' part from the harmonic modes at Γ. One soft mode can dominate that part in a cell.", "known_error": "These weren't themselves checked against measurements. In 356 oxide cells both constants were a median 2% above those of a method in VASP, whose static constant erred by about 25% against measured oxides. That one was 1.6 to 1.8 times too high for five of nine films with much La or Zr, and only 0.4 to 0.6 of the four highest measured constants, those of Nb₂O₅, SrTa₂O₆, LaLuO₃ and a bismuth borate.", "electronic_dielectric_constant": 4.71, "static_dielectric_constant": 26.2, "mean_born_charges_e": {"Mg": 2.27, "O": -2.38, "Ti": 4.82}}, "run_times": ["r²SCAN+rVV10 relaxation, perturbation theory with a field and Allen–Feldman sums in our DFT code (102 atoms): 455 s on 16 vCPUs (AMD EPYC)."]}